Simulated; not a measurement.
{"formula": "LaY2In2", "space_group": "P-1", "property": "orbital make-up of the electronic states", "method": {"name": "r²SCAN, with Löwdin's projections of the states", "program": "our DFT code", "known_error": "In our tests on 61 crystals, our DFT code and VASP agreed within 0.05 eV on a centre and 1 point on a share nine times in ten, but another choice of orbitals often changes a share by 10 to 60% of itself, and typically moves a centre by 0.1 eV, or by 0.3 for an early metal's d and 0.7 for a metal's p."}, "notes": ["Our DFT code projects the states on free atoms' orbitals, made orthogonal by Löwdin's method, and our own script averages over energy, so counts and shares are approximate.", "A shell's centre is the mean energy of the middle 80% of its filled states, over all its element's atoms, and its marks are the means around their 10% and 90% points. Its count includes its share of the bonds, so a formally empty shell has one too.", "Energies are from the Fermi level, and states are counted down to −12 eV, or −17 for La 5d, Y 4d, In 5s and In 5p. A shell may have gaps between its marks, so its centre is a mean and needn't be a level. Weight in a distant band can pull a mark far out, and the centre too.", "Densities of states are of both spins, and are converged to about 5%, except beside narrow peaks and in dips. Those at the Fermi level are averaged over about 0.1 eV, so beside a steep edge they take in its tail.", "The rest of the states lies in shells that aren't named, such as most elements' outer s, or in no orbital, as between the atoms. Most metals' empty p shells aren't projected on, so their neighbours' counts and shares take in part of that weight.", "The d shells of La and Y are wide enough to take in part of the neighbours' states, so their weight in the filled states and at the Fermi level can be too high.", "The f shell of La is empty in the free atom, so its count is mixed in from other states, and its weight in the filled states and at the Fermi level depends much on the projection.", "These states are calculated without spin–orbit coupling, which would split In 5p.", "The remaining notes are on the crystal's structure and ground state.", "r²SCAN can give a metal moments that are too large, or that the real one lacks, and can choose the wrong order."], "values": {"filled_shells": {"La 5d": {"electrons_per_atom": 2.2, "centre_eV": -1.43, "lower_mark_eV": -4.7, "upper_mark_eV": -0.2}, "La 4f": {"electrons_per_atom": 0.1, "centre_eV": -0.96, "lower_mark_eV": -3.0, "upper_mark_eV": -0.2}, "Y 4d": {"electrons_per_atom": 2.0, "centre_eV": -1.29, "lower_mark_eV": -4.3, "upper_mark_eV": -0.2}, "In 5s": {"electrons_per_atom": 1.2, "centre_eV": -5.52, "lower_mark_eV": -6.7, "upper_mark_eV": -3.3}, "In 5p": {"electrons_per_atom": 2.3, "centre_eV": -1.63, "lower_mark_eV": -4.1, "upper_mark_eV": -0.5}}, "states_at_the_fermi_level_per_eV_per_atom": 0.57, "mean_states_per_eV_per_atom_in_ranges_from_the_fermi_level": {"−1.5 to 0 eV": 0.92, "−0.3 to 0 eV": 0.77, "0 to 0.3 eV": 0.68, "0 to 1.5 eV": 0.96}, "shares_at_the_fermi_level_percent": {"Y 4d": 45, "La 5d": 24, "In 5p": 20, "La 4f": 2, "In 5s": 2, "the rest": 7}, "states_at_the_fermi_level_per_eV_per_atom_of_its_element": {"La 5d": 0.7, "La 4f": 0.059, "Y 4d": 0.64, "In 5s": 0.022, "In 5p": 0.29}}, "structure": {"cell": {"a": 6.522, "b": 6.626, "c": 8.197, "alpha": 76.18, "beta": 72.17, "gamma": 64.55}, "sites": [["La", "2i", 0.0969, 0.3749, 0.2496], ["Y", "2i", 0.2823, 0.9799, 0.9294], ["Y", "2i", 0.471, 0.7684, 0.4769], ["In", "2i", 0.0277, 0.8563, 0.3441], ["In", "2i", 0.4075, 0.4741, 0.855]], "relaxed_in": "r²SCAN", "starting_structure": "a calculated one from the Alexandria database"}, "ground_state": {"method": "r²SCAN", "program": "our DFT code", "energy_above_hull_meV_per_atom": 112, "magnetic_order": "antiferromagnetic"}, "notes_on_the_results": {"notes": ["Within 1.5 eV of the Fermi level the density of states, per eV and atom and averaged over about 0.1 eV, is highest (1.24) at +1.15 eV. Within 1.5 eV of the Fermi level it is lowest (0.57) at the Fermi level."]}, "run_times": {"this_property": ["Our DFT code, r²SCAN single point with density of states, 2 runs (20 atoms, 120 k-points, 560-point k-mesh for the density of states, spin-polarised): 13 to 25 min each on 16 vCPUs (Intel Xeon)."]}}